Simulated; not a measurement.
{"formula": "Mg2IrAg", "space_group": "P4/mmm", "property": "orbital make-up of the electronic states", "method": {"name": "r²SCAN, with Löwdin's projections of the states", "program": "our DFT code", "known_error": "In our tests on 61 crystals, our DFT code and VASP agreed within 0.05 eV on a centre and 1 point on a share nine times in ten, but another choice of orbitals often changes a share by 10 to 60% of itself, and typically moves a centre by 0.1 eV, or by 0.3 for an early metal's d and 0.7 for a metal's p."}, "notes": ["Our DFT code projects the states on free atoms' orbitals, made orthogonal by Löwdin's method, and our own script averages over energy, so counts and shares are approximate.", "A shell's centre is the mean energy of the middle 80% of its filled states, over all its element's atoms, and its marks are the means around their 10% and 90% points. Its count includes its share of the bonds, so a formally empty shell has one too.", "Energies are from the Fermi level, and states are counted down to −12 eV. A shell may have gaps between its marks, so its centre is a mean and needn't be a level. Weight in a distant band can pull a mark far out, and the centre too.", "Densities of states are of both spins, and are converged to about 5%, except beside narrow peaks and in dips. Those at the Fermi level are averaged over about 0.1 eV, so beside a steep edge they take in its tail.", "These states are calculated without spin–orbit coupling, which would split Ir 5d."], "caution": "Some of these results are doubtful; see the notes after them.", "structure": {"cell": {"a": 3.166, "c": 6.499}, "sites": [["Mg", "2g", 0, 0, 0.2245], ["Ir", "1c", 0.5, 0.5, 0], ["Ag", "1d", 0.5, 0.5, 0.5]], "relaxed_in": "r²SCAN", "starting_structure": "a calculated one from the Open Quantum Materials Database"}, "values": {"filled_shells": {"Ir 5d": {"electrons_per_atom": 8.7, "centre_eV": -2.13, "lower_mark_eV": -3.8, "upper_mark_eV": -0.9}, "Ag 4d": {"electrons_per_atom": 9.9, "centre_eV": -5.28, "lower_mark_eV": -5.9, "upper_mark_eV": -4.4}}, "states_at_the_fermi_level_per_eV_per_atom": 0.28, "mean_states_per_eV_per_atom_in_ranges_from_the_fermi_level": {"−1.5 to 0 eV": 0.69, "−0.3 to 0 eV": 0.32, "0 to 0.3 eV": 0.26, "0 to 1.5 eV": 0.27}, "shares_at_the_fermi_level_percent": {"Ir 5d": 27, "Ag 4d": 3, "the rest": 70}, "states_at_the_fermi_level_per_eV_per_atom_of_its_element": {"Ir 5d": 0.3, "Ag 4d": 0.033}}, "ground_state": {"method": "r²SCAN", "program": "our DFT code", "energy_above_hull_meV_per_atom": 0, "magnetic_order": "none"}, "notes_on_the_results": {"notes": ["Within 1.5 eV of the Fermi level the density of states, per eV and atom and averaged over about 0.1 eV, is highest (1.15) at −1.40 eV. It stays above half of that from −2.08 to −0.83 eV, which reaches beyond those 1.5 eV. Within 1.5 eV of the Fermi level it is lowest (0.23) at +0.75 eV.", "The rest of the states lies in shells that aren't named, such as most elements' outer s, or in no orbital, as between the atoms. At the Fermi level it is so large that the named shells are a poor description. Most metals' empty p shells aren't projected on, so their neighbours' counts and shares take in part of that weight.", "The remaining notes are on the crystal's structure and ground state.", "Learned potentials relaxed some other structures of this formula and put them higher, and DFT didn't calculate them, so one may still be lower."]}, "run_times": {"this_property": ["Our DFT code, r²SCAN single point with density of states (4 atoms, 726 k-points, 4,410-point k-mesh for the density of states): 15 s on 4 vCPUs (AMD EPYC)."]}}